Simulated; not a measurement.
{"series": "Rh adatoms on faces of Nb", "what_changes": "the face", "about": "These values are gathered from the members' own records, and the series may have further members that aren't given here. A pair of members is compared in the methods that have both. The methods disagree on it if two put it in opposite orders, each by more than any stated margin, and it's otherwise too close to tell if one is within that margin. Signs are counted likewise. A percentage is null where the mean size is within the margin. Agreement between methods doesn't show that they're right.", "quantities": [{"quantity": "barrier for hopping, in the easiest direction, in eV", "methods_and_checks": ["Plane-wave PAW in the DFT code. Sites and paths were searched on a learned potential that was corrected to each member's first method, and were converged in every semilocal one, while any hybrid's values are single points. A barrier for hopping is the highest saddle on the lowest route that was found from the adatom's lowest site to a copy of it, less that site's energy. On flat faces, mostly of metals, r²SCAN+rVV10's barriers have a median error of 26% against 87 measurements, which misses our mark of 20%."], "members": [{"member": "Nb(100)", "note": "Its own record lists a doubt.", "r²SCAN+rVV10": 1.367, "PBEsol": 1.362, "RPBE": 1.418}, {"member": "Nb(110)", "r²SCAN+rVV10": 0.49, "PBEsol": 0.511, "RPBE": 0.473}], "agreement": {"margin": 0.02, "all methods": {"on_each_member's_sign": {"agree": 2, "disagree": 0}, "on_each_pair's_order": {"agree": 1, "disagree": 0}}, "PBEsol against r²SCAN+rVV10": {"on_each_member's_sign": {"agree": 2, "disagree": 0}, "on_each_pair's_order": {"agree": 1, "disagree": 0}, "mean_difference": 0.008, "mean_absolute_difference_as_percent_of_the_mean_size": 1.4, "mean_absolute_difference_in_changes_between_members_as_percent_of_their_mean_size": 3.0}, "RPBE against r²SCAN+rVV10": {"on_each_member's_sign": {"agree": 2, "disagree": 0}, "on_each_pair's_order": {"agree": 1, "disagree": 0}, "mean_difference": 0.017, "mean_absolute_difference_as_percent_of_the_mean_size": 3.7, "mean_absolute_difference_in_changes_between_members_as_percent_of_their_mean_size": 7.8}}}, {"quantity": "adsorption energy, in eV", "methods_and_checks": ["Plane-wave PAW in the DFT code. Sites and paths were searched on a learned potential that was corrected to each member's first method, and were converged in every semilocal one, while any hybrid's values are single points. An adsorption energy is from the clean slab and the free atom, and is negative where the atom binds. Against 26 measured adsorption energies of metal atoms, nearly all on metals, r²SCAN+rVV10's median error is 26% (0.53 eV; always guessing the measured median gives 15%), and it binds too strongly in 21. That misses our mark of 10%."], "members": [{"member": "Nb(100)", "note": "Its own record lists a doubt.", "r²SCAN+rVV10": -6.978, "PBEsol": -7.799, "RPBE": -6.352}, {"member": "Nb(110)", "r²SCAN+rVV10": -6.162, "PBEsol": -6.878, "RPBE": -5.631}], "agreement": {"margin": 0.02, "all methods": {"on_each_member's_sign": {"agree": 2, "disagree": 0}, "on_each_pair's_order": {"agree": 1, "disagree": 0}}, "PBEsol against r²SCAN+rVV10": {"on_each_member's_sign": {"agree": 2, "disagree": 0}, "on_each_pair's_order": {"agree": 1, "disagree": 0}, "mean_difference": -0.769, "mean_absolute_difference_as_percent_of_the_mean_size": 11.7, "mean_absolute_difference_in_changes_between_members_as_percent_of_their_mean_size": 12.9}, "RPBE against r²SCAN+rVV10": {"on_each_member's_sign": {"agree": 2, "disagree": 0}, "on_each_pair's_order": {"agree": 1, "disagree": 0}, "mean_difference": 0.578, "mean_absolute_difference_as_percent_of_the_mean_size": 8.8, "mean_absolute_difference_in_changes_between_members_as_percent_of_their_mean_size": 11.6}}}]}